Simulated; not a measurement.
{"formula": "MgGe2O5", "space_group": "C2/c", "property": "Seebeck coefficient against doping and temperature", "of": {"carriers": "holes"}, "method": {"name": "Boltzmann equation at a constant relaxation time, on HSE06's bands with spin–orbit coupling, as our own script fitted them to its levels and r²SCAN's", "program": "The DFT code and BoltzTraP2 26.3.1", "known_error": "In our only tests with gaps over 1 eV in r²SCAN, on three oxides and TiCoSb, whose gaps reach 2.2 eV, it fell short of all 14 measured coefficients, typically by a third."}, "notes": ["BoltzTraP2 interpolated the bands from 247 k-points that symmetry leaves distinct, and misses further points near the edges by about 1 meV.", "Each mass is that of one parabolic band with as many holes and the same conductivity or Seebeck coefficient.", "The values without an axis are for grains of all orientations side by side. In so low a symmetry the axes are the conductivity's principal ones, which are found anew at each doping and temperature.", "While one sign of carrier conducts, the coefficient depends on how the relaxation time changes with energy, and not on its length. The second set of values has scattering in proportion to the density of states, which in doped crystals missed measurements by more, nearly always falling short, and sometimes had the wrong sign.", "Doping only moves the Fermi level in the static crystal's bands, which is crude at 10²¹ per cm³. Phonon drag and polarons are left out, and whether the crystal can be so doped or so heated isn't calculated.", "The remaining notes are on the crystal's structure and ground state.", "The gap in r²SCAN is typically 20 to 30% too narrow, by our tests."], "caution": "Some of these results are doubtful; see the notes after them.", "values": {"net_doping_per_cm3": [1e+18, 1e+19, 1e+20, 1e+21], "seebeck_coefficient_microvolt_per_K": {"300 K": [698, 500, 305, 136], "600 K": [792, 594, 396, 205], "900 K": [830, 631, 433, 237]}, "seebeck_coefficient_with_scattering_by_density_of_states_microvolt_per_K": {"300 K": [634, 436, 241, 77], "600 K": [735, 537, 340, 159], "900 K": [792, 593, 396, 205]}, "seebeck_coefficient_by_axis_microvolt_per_K": {"best conducting": {"300 K": [685, 487, 291, 121], "600 K": [782, 583, 386, 198], "900 K": [828, 630, 432, 237]}, "second": {"300 K": [679, 481, 379, 191], "600 K": [833, 635, 436, 235], "900 K": [846, 647, 449, 246]}, "third": {"300 K": [774, 576, 286, 110], "600 K": [757, 559, 361, 168], "900 K": [796, 598, 400, 203]}}, "conductivity_over_relaxation_time_1e18_per_ohm_m_s": {"300 K": [0.0093, 0.093, 0.92, 8.1], "600 K": [0.0074, 0.074, 0.73, 6.8], "900 K": [0.0062, 0.062, 0.61, 5.8]}, "conductivity_over_relaxation_time_by_axis_1e18_per_ohm_m_s": {"best conducting": {"300 K": [0.019, 0.19, 1.8, 15], "600 K": [0.013, 0.13, 1.3, 12], "900 K": [0.011, 0.11, 1.1, 10]}, "second": {"300 K": [0.0046, 0.046, 0.46, 5.8], "600 K": [0.0058, 0.058, 0.58, 6.1], "900 K": [0.0055, 0.055, 0.55, 5.5]}, "third": {"300 K": [0.0044, 0.045, 0.45, 3.5], "600 K": [0.0029, 0.029, 0.29, 2.5], "900 K": [0.0021, 0.021, 0.2, 1.8]}}, "fermi_level_below_the_valence_band_top_eV": {"300 K": [-0.15, -0.09, -0.03, 0.05], "600 K": [-0.36, -0.24, -0.12, 0.02], "900 K": [-0.59, -0.41, -0.23, -0.04]}, "conductivity_mass_in_electron_masses": {"300 K": [3.0, 3.0, 3.1, 3.5], "600 K": [3.8, 3.8, 3.9, 4.1], "900 K": [4.6, 4.6, 4.6, 4.8]}, "seebeck_mass_in_electron_masses": {"300 K": [4.9, 4.9, 4.9, 5.3], "600 K": [5.0, 5.0, 5.0, 5.0], "900 K": [4.5, 4.5, 4.5, 4.4]}, "highest_power_factor_over_relaxation_time_1e10_W_per_m_K2_s": {"300 K": 15, "600 K": 29, "900 K": 33}, "doping_at_that_power_factor_per_cm3": {"300 K": 1e+21, "600 K": 1e+21, "900 K": 1e+21}, "seebeck_coefficient_at_that_power_factor_microvolt_per_K": {"300 K": 136, "600 K": 205, "900 K": 237}, "gap_of_these_bands_eV": 4.42}, "structure": {"cell": {"a": 6.306, "b": 8.529, "c": 6.874, "beta": 113.87}, "sites": [["Mg", "4e", 0, 0.3217, 0.25], ["Ge", "4a", 0, 0, 0], ["Ge", "4e", 0, 0.6817, 0.25], ["O", "4e", 0, 0.0837, 0.25], ["O", "8f", 0.1262, 0.2007, 0.6181], ["O", "8f", 0.1867, 0.4492, 0.9331]], "relaxed_in": "r²SCAN", "starting_structure": "a guess, made by putting other elements into another crystal's structure, and relaxing or resizing it with learned potentials"}, "ground_state": {"method": "r²SCAN", "program": "dft", "energy_above_hull_meV_per_atom": 90, "magnetic_order": "none"}, "notes_on_the_results": {"notes": ["The bands are r²SCAN's, corrected by a fit to HSE06's own levels at 41 k-points. Near the edges the fit misses a point that is left out of it by about 3 meV, on average.", "The bands have a gap of 4.42 eV, against a gap of 3.29 eV in r²SCAN with spin–orbit coupling.", "Within 0.3 eV of their top, the valence bands have maxima at Γ (one valley) and at a point near k = (0.5, 0, −0.42) (2 valleys, 0.16 eV lower). Here k is in the reciprocal axes of the conventional cell. Valleys with a barrier of under 15 meV between them count as one.", "The highest power factor is sought among the dopings of 10¹⁷ to 10²¹ per cm³ that give the coefficient the carriers' own sign, and leave the Fermi level within 0.5 eV of the gap. At 300, 600 and 900 K it is still rising at one of those limits.", "The remaining notes are on the crystal's structure and ground state.", "Another structure of this formula, one built by analogy in space group P-1, lies 56 meV per atom below the crystal."]}, "run_times": {"this_property": ["r²SCAN+SOC single point with band energies, 6 runs (16 atoms, 63 k-points): from 13 s (bands at 21 k-points) to 28 s (bands at 77 k-points) on 16 vCPUs (AMD EPYC), summing to 2.1 min.", "Gaussian-process model of a hybrid's correction to the bands, 3 runs: 1 to 2 s each on 4 vCPUs (AMD EPYC), summing to 5 s.", "HSE06+SOC single point with band energies, 2 runs (16 atoms, 24 k-points, light settings): 73 s (bands at 12 k-points) and 83 s (bands at 18 k-points) on 16 vCPUs (AMD EPYC).", "BoltzTraP2, band interpolation and Boltzmann transport (16 atoms, 7 bands, 247 irreducible k-points): 7 s on 4 vCPUs (AMD EPYC).", "BoltzTraP2, band interpolation and search for valleys (16 atoms, 7 bands, 247 irreducible k-points): 4 s on 4 vCPUs (AMD EPYC).", "Together these used 76 vCPU-minutes."]}}